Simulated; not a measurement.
{"film": "amorphous In–Hf oxide (In:Hf = 5:1)", "defect": "an oxygen vacancy", "series": "Oxygen vacancies in amorphous In–Hf oxide (In:Hf = 5:1), from site to site", "method": "Plane-wave PAW DFT in our DFT code, at the one k-point (¼, ¼, ¼) and at the film's own fixed lattice. r²SCAN found the structures, with the middle of a smooth cutoff at 330 eV in the searches and then at 540 eV. HSE06, DD-PBE0 and HISS are single points at those structures, at 510 eV. DD-PBE0 has 1/ε∞ = 0.243 of exact exchange, by the film's calculated ε∞, and HISS is a double range-separated hybrid. An even number of electrons was relaxed without spin, and then tested for a lower magnetic state in r²SCAN, but in the hybrids only at saddles with a narrow gap. \"HSE06, relaxed\" is no single point, but has each structure converged again in HSE06. At each charge DFT relaxed starting structures about the site, and for a full shell that stayed there a learned potential proposed more. The lowest form at the site was taken, which needn't be the lowest in the cell. Where hops were searched, it then settled, step by step, into any lower minimum that it reaches with its electrons kept, either over less than 0.2 eV or, if that minimum is no hop away, by a way no higher than its lowest hop. Values are for the settled form unless they say otherwise. A vacancy lies at that O site of the perfect film which is left over when all O are matched to those by the least movement, so it can move while trapped electrons stay on some of the same metals. An ionised one often settles at another site, and its main level then includes that move. Annealing, which wasn't done, would let an ionised one find lower sites and the glass close up further about it, and so raise its levels. Where no other start held two electrons, some moved metals or an O by 1 to 3 Å to make room for them, and how fast such a form arises is unknown. A formation energy has the Fermi level at the conduction edge, counts O from ½O₂ and H from ½H₂ at rest, and has Kumagai and Oba's correction for a charge's images. A level (q/q′) is the Fermi level at which those charges tie. Levels are counted from the same method's conduction edge in the perfect cell, with its atoms at rest, so a negative one is in the gap and a positive one in the band. That edge is at Γ, from a 2×2×2 mesh. Electrons that spread over more than a quarter of the atoms are the band's, and give no value. Atoms' shares and charges, lengths and harmonic wavenumbers are r²SCAN's. A free energy adds the ideal gas and three modes for each atom that comes or goes, and no other change in the film's vibrations or edges. To see whether the glass itself had relaxed, each full shell's form was undone, with any missing O put back in the best of up to 25 holes. A form one hop away wasn't, and may include such a gain. It's the end of one of the lowest few hops, and others may end lower. A metal counts as bonded to O and to H within 2.65 and 2.45 Å for In and 2.75 and 2.45 Å for Hf. A bond to O is broken or made if it passes that by 0.15 Å on both sides. Coordinates are in Å from the O, the vacant site, the H or the middle of two H.", "film's_making": "The film is modelled by 6 cubic and periodic cells of 155 atoms, with no surface and no hydrogen of their own. They're fully oxidised (In at +3, Hf at +4), so no cation dopes them, and they have no carriers. A learned potential cooled each from a melt, at 30 K/ps from 1,900 to 700 K, at no pressure. Its cations began mixed at random, and cells so small can't show whether they would separate. 5 more of this film's cells were dropped for beginning to crystallise. r²SCAN relaxed the cells to zero pressure, though a cube keeps a shear stress, mostly of 1 to 2 GPa, and aged them: it put a vacancy (neutral, and +2) or a proton at each O, or a hydride beside each metal atom, relaxed, undid that and relaxed again, and kept forms that were over 0.04 eV lower with no O–O or metal–metal bond. A wider search can still find lower ones. A sputtered or ALD film isn't made so, and its structure may differ.", "known_errors": "A random sample of defects was repeated, across some tens of amorphous oxides of In or Sn with various other cations. At the same structures, 34 r²SCAN levels differed in VASP by 0.03 eV, and 70 formation energies by 0.05 (root mean squares; 2 and 4% of the gap). From each method's conduction edge, 136 levels lay on average 0.53 eV higher in r²SCAN than in the RPA with G₀W₀'s edge, and 0.38 higher in HSE06 (20 and 14% of G₀W₀'s gap). DD-PBE0's and HISS's differed from the RPA's by 2 and 4% of it (root mean squares), though their gaps are 19 and 23% wider. None of those was a one-electron level, or that of a hydroxyl's own search. The following tests are of the same methods in amorphous In–Ga–Zn oxides, and not in this film. At 34 sites r²SCAN's search was repeated with twice the effort and another seed. Of their 60 forms, 49 kept their energy within 0.05 eV. Seven came out lower, by up to 0.4 eV (about 30% of r²SCAN's gap), and four higher, by up to 0.75. Forms in five compositions were relaxed again in cells eight times as large, in r²SCAN at the lower cutoff and with no new search. Some bare vacancies then gave their electrons to the band, and fell by 0.4 to 1.5 eV (30% of r²SCAN's gap or more), so the small cell can hold forms that a film wouldn't. They were all three neutral ones whose filled level lay within 0.3 eV of the conduction edge, three of 13 from there to 0.7, and seven of nine at +1 within 0.6, but none of 13 deeper forms. With electrons kept at the defect, 39 levels moved by 0.05 eV (root mean square; 4% of that gap), and 81 formation energies by 0.06, but 20 others, in which more than five atoms move over 0.5 Å, by 0.18 (15%). Where the ionised vacancy barely stays at its site, how far it settles depends on the search. ", "lab_check": "Nothing that this method gives for defects in this film has been checked against measurements. Against six measured amorphous oxides with Sn or Mg, HSE06's gaps were on average 31% too narrow, and HISS's and DD-PBE0's 12 and 15% off (root mean squares). What follows is of the same method in oxides of In, Ga and Zn alone. We found no measured thermodynamic level or formation energy of this defect in an amorphous film, so those and their trends with composition are unchecked. In crystalline ZnO, each method makes the vacancy deep, with no stable +1 charge, as is observed. Its filled level's depth there was 32% (1.0 eV) less than its absorption peak's energy in HSE06, which misses our bar of 0.8 eV, and 9 to 11% less in DD-PBE0 and HISS. With no bar set, 53 neutral vacancies' filled levels in amorphous InGaZnO₄ were compared with the mean optical depths of states in two sorts of transistor, which were put down to vacancies only by comparison with DFT. On average HSE06's were 17 and 31% too shallow, DD-PBE0's 36 and 13% too deep, and HISS's within 15%. HSE06's gap of amorphous InGaZnO₄ is 21% under measured ones, and DD-PBE0's and HISS's are 8 to 9% over.", "cell": {"atoms": "In50 Hf10 O95", "side_Å": 12.53, "film's_density_g/cm³": 7.47}, "site": "cell 6, site 150 (In4), an O that was chosen at random, apart from its cell's others", "that_O_in_the_perfect_film": {"its_metals_(and_how_many_O_each_has)": "In at 2.08 Å (6 O), In at 2.17 Å (6 O), In at 2.23 Å (6 O), In at 2.30 Å (6 O)", "Bader_charge_e": -1.27, "electron's_potential_energy_over_the_mean_at_O_eV": 0.17, "atoms_within_3.5_Å_xyz": "O 0.00 0.00 0.00; In -0.95 -1.75 0.60; In -0.18 1.83 1.16; In 0.35 0.94 -2.00; In 2.13 -0.81 0.33; O 1.65 -0.80 -1.79; O 2.00 1.38 0.96; O -0.62 2.53 -0.95; O -0.85 -0.85 2.54; O 1.03 -2.63 0.97; O -2.83 -0.81 -0.74; O -2.28 2.10 1.00; O -0.91 -0.61 -3.20"}, "cell's_gap_eV": {"r²SCAN": 1.57, "HSE06": 2.51, "DD-PBE0": 3.14, "HISS": 3.43, "HSE06, relaxed": 2.55}, "calculated_static_permittivity_in_the_correction": 18.2, "charges": [{"charge": "+2", "starting_structures": "26, of which 1 went to another place or bonding", "has_settled_at_another_O_site": {"its_metals_(and_how_many_O_each_has)": "In at 2.09 Å (6 O), In at 2.18 Å (5 O), Hf at 2.19 Å (7 O), Hf at 2.29 Å (7 O)", "Bader_charge_e": -1.32, "electron's_potential_energy_over_the_mean_at_O_eV": 0.27}, "from_the_chosen_site_Å": 6.3, "film's_change": {"furthest_move": "O by 2.53 Å", "move_over_0.5_Å": "8 O, 3 In and 1 Hf", "bonds_broken": "8 In–O and 3 Hf–O", "bonds_made": "6 In–O and 2 Hf–O"}, "atoms_within_3.5_Å_xyz": "O -1.19 -0.28 -0.85; O 0.02 0.21 1.74; O 0.61 -1.91 -0.18; In -1.56 1.35 0.77; In 1.85 -0.69 1.04; Hf -1.13 -1.69 0.96; Hf 0.45 -0.83 -2.09; O 2.34 1.18 0.41; O -0.68 2.54 -0.71; O 2.16 0.31 -2.14; O -2.72 -0.39 1.51; In 1.28 2.39 -1.70; O -0.06 1.10 -3.05; In -2.03 1.20 -2.26", "of_which_the_images'_correction_in_r²SCAN_eV": 0.26}, {"charge": "+1", "starting_structures": "1, of which 1 gave electrons to the conduction band", "no_form": "r²SCAN found none here, and the hybrids weren't tried."}, {"charge": "0", "starting_structures": "53, of which 46 gave electrons to the conduction band and 7 went to another place or bonding", "no_form": "r²SCAN found none here, and the hybrids weren't tried."}], "note_on_the_runs": "A run of rough relaxations has up to four, with the time of all and the steps of the longest.", "run_times": ["rough r²SCAN relaxations of a search, in our DFT code, 38 runs (154 to 155 atoms): 72 to 2,093 s each on 4 vCPUs (AMD EPYC, Intel Xeon).", "relaxations with a learned potential, and not DFT (154 atoms): 7 s on one shared H100.", "r²SCAN relaxation and single point, in our DFT code, 4 runs (154 to 155 atoms): 223 to 546 s each on 8 vCPUs (AMD EPYC, Intel Xeon).", "single points in HSE06, DD-PBE0, HISS, with the search for lower states, in our DFT code, 3 runs (154 to 155 atoms): 43 to 51 s each on one H100.", "HSE06 relaxation and single point, in our DFT code, 3 runs (154 to 155 atoms): 22 to 51 s each on one H100.", "the molecule O₂ in each method, in our DFT code (2 atoms): 53 s on one H200.", "r²SCAN force constants by finite differences, in our DFT code (155 atoms): 423 s on 8 vCPUs (Intel Xeon).", "single points in r²SCAN, HSE06, DD-PBE0, HISS, with the search for lower states, in our DFT code (155 atoms): 130 s on one H100.", "single points in HSE06, with the search for lower states, in our DFT code (155 atoms): 38 s on one H100."]}